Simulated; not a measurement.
{"formula": "BaRh2P4", "space_group": "I4/mmm", "property": "relaxed structure and formation energy", "method": {"name": "r²SCAN", "program": "dft", "known_error": "On compounds other than oxides and halides in our tests, it missed measured formation enthalpies by 0.06 eV per atom and volumes by 1.6% on average. Its competing phases and elements may have used any of our builds. Put on one zero, their energies agreed within 0.13 meV per atom in nine of ten, but about one magnetic run in fifty ended in another state."}, "notes": ["A learned potential took the relaxation's first steps, and DFT finished it. No distortion of lower symmetry was looked for, except any that an order of spins or orbitals brings, so the crystal may be unstable against one.", "The hull is built from a list of measured and predicted phases of these elements, in the same method. Most of those were relaxed by a learned potential and then loosely by DFT, which in a few left the potential's cell as it was.", "In our tests the cohesive energies of 22 transition metals missed by 0.4 eV per atom on average, and a compound carries its elements' errors in proportion.", "The states at the Fermi level are averaged over about 0.1 eV.", "The formation energy is relative to bcc Ba, fcc Rh and black P (measured enthalpies usually start from red P or else from white P, which lies higher).", "Our list of phases has no other structure of this formula, so none was compared."], "structure": {"cell": {"a": 6.795, "c": 5.74}, "sites": [["Ba", "2a", 0, 0, 0], ["Rh", "4d", 0, 0.5, 0.25], ["P", "8j", 0.2667, 0.5, 0]], "relaxed_in": "r²SCAN", "before_relaxation": {"source": "a calculated one from the Alexandria database", "space_group": "I4/mmm", "cell": {"a": 6.828, "c": 5.793}, "sites": [["Ba", "2a", 0, 0, 0], ["Rh", "4d", 0, 0.5, 0.25], ["P", "8j", 0.2677, 0.5, 0]]}}, "values": {"formation_energy_eV_per_atom": -0.878, "energy_above_hull_meV_per_atom": 52, "cohesive_energy_eV_per_atom": 4.66, "band_gap_eV": 0.0, "states_at_fermi_level_per_eV_per_atom": 0.45, "unenhanced_sommerfeld_coefficient_mJ_per_K2_per_mol_of_atoms": 1.06, "density_g_per_cm3": 5.85, "volume_Å3_per_atom": 18.93, "magnetic_order": "none", "dimensions_of_bonding": 3, "is_polar": false, "nearest_neighbours_Å": {"P–P": 2.24, "Rh–P": 2.31, "Ba–P": 3.28}, "neighbours": {"Ba": "16 P (8 at 3.28 and 8 at 3.85 Å) and 8 Rh at 3.69 Å", "Rh": "4 P at 2.31 Å and 2 Rh at 2.87 Å [RhP₄ tetrahedron, angles 103 to 113°]", "P": "2 P at 2.24 Å, 2 Rh at 2.31 Å and 4 Ba (2 at 3.28 and 2 at 3.85 Å)"}, "lowest_mixture_of_other_formulas": [{"formula": "RhP2", "space_group": "P2_1/c", "share_of_atoms": 0.514, "formation_energy_eV_per_atom": -0.741, "structure_is_from": "the Materials Project"}, {"formula": "BaRh2P2", "space_group": "I4/mmm", "share_of_atoms": 0.286, "formation_energy_eV_per_atom": -1.1, "structure_is_from": "the Materials Project"}, {"formula": "Ba3P4", "space_group": "Fdd2", "share_of_atoms": 0.2, "formation_energy_eV_per_atom": -1.173, "structure_is_from": "the Materials Project"}], "energy_above_that_mixture_meV_per_atom": 52}, "notes_on_the_results": {"notes": ["Through its 16 P, Ba shares faces with 10 Ba and 8 Rh, edges with 4 Ba, and corners with 8 Rh. Through its 4 P, Rh shares faces with 4 Ba, edges with 2 Rh, and corners with 4 Ba.", "No lower state came from starting with parallel or opposed spins."]}, "run_times": {"relaxation_and_ground_state": ["The learned potential PET-MAD, first guess at the structure, which DFT may not use (7 atoms): 16 s on 4 vCPUs (AMD EPYC).", "r²SCAN single point, 9 runs: from 6 s (7 atoms, 256 k-points, light settings) to 21 s (14 atoms, 128 k-points, spin-polarised, light settings) on 4 vCPUs (AMD EPYC), summing to 1.8 min.", "r²SCAN single point (14 atoms, 128 k-points, spin-polarised, light settings): 10 s on 16 vCPUs (AMD EPYC).", "r²SCAN relaxation (7 atoms, 7×7×7 k-mesh, 6 steps): 14 s on 4 vCPUs (AMD EPYC).", "r²SCAN single point with band energies (7 atoms, 7×7×7 k-mesh, bands at 150 k-points): 17 s on 4 vCPUs (AMD EPYC).", "Together these used 13 vCPU-minutes."]}}